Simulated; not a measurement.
{"formula": "CaVO2", "space_group": "R-3m", "property": "phonon spectrum", "method": {"name": "harmonic phonons by finite displacements in r²SCAN+U", "program": "The DFT code for the forces and phonopy 4.13 for the interpolation, with our own scripts for the force constants and sums", "known_error": "In our tests of r²SCAN on magnetic insulators, mostly with a U, the highest optical frequency at Γ, without any longitudinal shift, was typically 1% from the measured one and at worst 35% (17 crystals), and the entropy, which lacks the spins' part, up to 22% too low (4)."}, "notes": ["The force constants are from frozen waves at 12 distinct wavevectors, on a superlattice that is at least 10 Å across.", "In its magnetic state the force constants repeat in a cell 2 times the primitive one, in which modes are counted.", "The LO–TO splitting is from Born charges and ε∞ found by perturbation theory with PBEsol+U, on the crystal as relaxed in PBEsol+U, with a U of 2.4 eV on V, so the longitudinal modes and the highest frequency are less sure than the rest.", "The modes are counted in a larger cell than the crystal's primitive one, and each wave holds several of the crystal's own. So Γ, the zone's boundary and a wave that doubles the cell are here the larger cell's, and no frequency counts as the crystal's value at one of those.", "The sums over the modes are given whether or not the crystal survives to each temperature, and leave out anharmonicity, thermal expansion and the spins' part.", "An instability between the calculated wavevectors could be missed, as could a weak one to a uniform strain.", "The Debye temperature is that of a Debye spectrum with the same mean frequency, and can lie far from the usual one, which rests on the sound waves.", "The dispersion's lines are in the reciprocal axes of the conventional cell, and run from Γ up to the wave that doubles the cell in which modes are counted, so each point also has the modes that are folded onto it. A point with * is interpolated, which is least sure for the lowest branches, and can make a real mode imaginary. At ζ = 0 the longitudinal modes have their shift for that direction. The moments make some equivalent directions unlike. Each line is only one of those, and its indices don't say which.", "Wavevectors q are in the reciprocal axes of the conventional cell.", "The remaining notes are on the crystal's structure and ground state.", "In our tests on oxides, the gap in r²SCAN with a U missed measured ones by 0.5 eV on average, and was about as often too wide as too narrow.", "r²SCAN+U can choose the wrong magnetic order, or give one to a crystal that really has none."], "caution": "The crystal's structure or ground state is in some doubt; see the notes after the results.", "structure": {"cell": {"a": 3.229, "c": 15.419}, "sites": [["Ca", "3a", 0, 0, 0], ["V", "3b", 0, 0, 0.5], ["O", "6c", 0, 0, 0.2422]], "relaxed_in": "r²SCAN+U (U = 1 eV on V)", "starting_structure": "a calculated one from the Open Quantum Materials Database"}, "values": {"has_imaginary_modes": false, "highest_frequency_cm-1": 577, "dispersion_in_the_larger_cell_cm-1": {"(ζ, 0, 0)": {"ζ = 0": [0, 0, 0, 185, 208, 214, 220, 222, 224, 295, 329, 360, 374, 377, 392, 396, 404, 413, 422, 423, 426, 489, 514, 577], "ζ = 3/8*": [183, 192, 194, 212, 220, 229, 236, 254, 264, 289, 313, 331, 378, 388, 395, 399, 406, 415, 417, 422, 437, 448, 486, 522], "ζ = 3/4*": [135, 143, 201, 205, 210, 217, 242, 262, 265, 267, 299, 321, 377, 384, 393, 400, 407, 409, 416, 421, 448, 481, 507, 515], "ζ = 9/8*": [112, 132, 184, 185, 201, 207, 217, 228, 238, 282, 295, 332, 382, 388, 393, 399, 407, 419, 424, 425, 449, 486, 491, 547], "ζ = 3/2": [178, 178, 203, 203, 219, 219, 223, 223, 289, 289, 358, 358, 375, 375, 390, 390, 401, 401, 423, 423, 425, 425, 510, 510]}, "(ζ, ζ, 0)": {"ζ = 0": [0, 0, 0, 185, 208, 215, 220, 222, 224, 295, 329, 360, 374, 376, 392, 396, 405, 413, 422, 423, 426, 489, 514, 576], "ζ = 1/6*": [143, 159, 167, 177, 211, 218, 234, 238, 273, 273, 277, 296, 372, 379, 400, 406, 408, 410, 417, 422, 455, 468, 522, 548], "ζ = 1/4*": [135, 143, 201, 205, 210, 217, 242, 262, 265, 267, 299, 321, 377, 384, 393, 400, 407, 409, 416, 421, 448, 481, 507, 515], "ζ = 1/3*": [157, 177, 204, 206, 219, 233, 249, 263, 268, 296, 299, 310, 372, 383, 393, 401, 403, 413, 414, 419, 453, 466, 483, 519], "ζ = 1/2": [179, 179, 203, 203, 219, 219, 223, 223, 289, 289, 358, 358, 375, 375, 391, 391, 401, 401, 423, 423, 426, 426, 510, 510]}, "(0, 0, ζ)": {"ζ = 0": [0, 0, 0, 185, 208, 214, 216, 220, 224, 295, 338, 360, 375, 390, 392, 396, 413, 422, 423, 424, 426, 489, 515, 540], "ζ = 3/8*": [40, 41, 61, 190, 208, 210, 212, 222, 224, 295, 330, 355, 378, 390, 393, 396, 415, 422, 422, 424, 427, 490, 512, 544], "ζ = 3/4*": [79, 81, 121, 198, 199, 204, 209, 222, 227, 295, 308, 346, 384, 390, 394, 396, 416, 422, 425, 427, 429, 492, 505, 551], "ζ = 9/8*": [116, 118, 176, 178, 179, 210, 217, 221, 232, 274, 293, 336, 389, 391, 395, 396, 413, 422, 426, 430, 443, 494, 494, 558], "ζ = 3/2": [143, 144, 157, 158, 209, 218, 219, 224, 234, 240, 292, 331, 391, 393, 395, 396, 411, 421, 426, 430, 453, 486, 495, 561]}}, "density_of_states": {"bin_width_cm-1": 40, "percent_of_modes": [0, 0, 1, 3, 9, 17, 8, 8, 3, 14, 21, 6, 6, 3, 0]}, "mean_frequency_cm-1": 330, "mean_frequency_by_element_cm-1": {"Ca": 261, "V": 244, "O": 407}, "debye_temperature_of_the_mean_frequency_K": 633, "widest_gap_cm-1": 6, "branch_groups": [{"branches": 12, "range_cm-1": [0, 360], "kinetic_energy_percent": {"V": 45, "Ca": 44, "O": 11}}, {"branches": 12, "range_cm-1": [366, 577], "kinetic_energy_percent": {"O": 89}}], "zero_point_energy_meV_per_atom": 61.3, "vibrational_free_energy_meV_per_atom": {"50 K": 61, "100 K": 61, "200 K": 54, "298 K": 39, "600 K": -43, "1000 K": -208}, "vibrational_entropy_J_per_K_mol_atoms": {"50 K": 0.4, "100 K": 2.8, "200 K": 10.6, "298 K": 17.8, "600 K": 33.2, "1000 K": 45.5}, "isochoric_heat_capacity_J_per_K_mol_atoms": {"50 K": 1.2, "100 K": 6.6, "200 K": 15.9, "298 K": 20.0, "600 K": 23.6, "1000 K": 24.4}, "isochoric_specific_heat_at_298_K_J_per_g_K": 0.651, "mean_on_site_force_constant_N_per_m": {"Ca": 179, "V": 198, "O": 163}, "rms_displacement_along_one_axis_at_298_K_Å": {"Ca": 0.065, "V": 0.061, "O": 0.069}, "rms_displacement_along_one_axis_at_0_K_Å": {"Ca": 0.043, "V": 0.039, "O": 0.053}, "rms_displacement_by_axis_at_298_K_Å": {"Ca": {"c": 0.069, "perpendicular to c": 0.063}, "V": {"c": 0.061, "perpendicular to c": 0.061}, "O": {"c": 0.069, "perpendicular to c": 0.069}}}, "ground_state": {"method": "r²SCAN+U", "program": "dft", "energy_above_hull_meV_per_atom": 26, "magnetic_order": "antiferromagnetic"}, "notes_on_the_results": {"notes": ["At Γ the optical modes are at 185, 208, 214, 216, 220, 224, 295, 329, 360, 374, 375, 392, 396, 403, 413, 422, 423, 426, 426, 489 and 515 cm⁻¹. That is without the field of a longitudinal wave, with which the highest is 577 cm⁻¹.", "On the zone's boundary, where a wave doubles the cell, the lowest mode at each point is 136 cm⁻¹ at q = (1/4, 0, 1), 143 cm⁻¹ at q = (0, 0, 3/2), 143 cm⁻¹ at q = (0, 1/4, 1/2), 179 cm⁻¹ at q = (0, 1/2, 1), 186 cm⁻¹ at q = (1/4, 1/4, 3/2), 198 cm⁻¹ at q = (1/4, 1/4, 0) and 209 cm⁻¹ at q = (1/2, 0, 1/2). The softest has 47% of its kinetic energy on V, 31% on Ca and 23% on O.", "The forces are those of its calculated antiferromagnetic order at 0 K.", "The remaining notes are on the crystal's structure and ground state.", "The lowest calculated mixture of competing phases rests on the fitted energy of V, with which that metal's compounds are usually off by 0.1 eV for each of its atoms, and seldom by over 0.3. Alloys and other metal-rich compounds of V are left out in r²SCAN+U, and one of them might lower the mixture.", "In rougher runs, whose k-points may differ, another magnetic order lies only 0.8 meV per V above the one that is given, and has a gap in r²SCAN+U that is about 0.4 eV narrower.", "A non-collinear magnetic order, of which none was calculated, is likely to be lower.", "In its magnetic order, a distortion strains the crystal by up to 0.4% and shifts atoms by up to 0.03 Å, which is averaged out in the structure that is given."]}, "run_times": {"this_property": ["r²SCAN+U single point, 84 runs (spin-polarised): from 14 s (16 atoms, 128 k-points) to 79 s (32 atoms, 64 k-points) on 16 vCPUs (AMD EPYC), summing to 64 min.", "PBEsol+U single point (16 atoms, 48 k-points, spin-polarised): 8 s on 4 vCPUs (AMD EPYC).", "PBEsol+U single point (16 atoms, 192 k-points, spin-polarised): 8 s on 16 vCPUs (AMD EPYC).", "PBEsol+U relaxation (16 atoms, 48 k-points, spin-polarised, 6 steps): 5 s on 16 vCPUs (AMD EPYC).", "PBEsol+U single point with band energies, 3 runs (16 atoms, 192 k-points, spin-polarised): from 8 s (bands at 31 k-points) to 17 s (bands at 122 k-points) on 16 vCPUs (AMD EPYC), summing to 35 s.", "PBEsol+U DFPT permittivity and Born charges with their ground state (16 atoms, 90 k-points, 144-point k-mesh for the field's response in a reduced basis, spin-polarised): 1.7 min on one H100 GPU.", "phonopy, phonon spectrum and thermal properties from given force constants (8 atoms): 3 s on 4 vCPUs (Intel Xeon).", "phonopy, phonon density of states from given force constants (8 atoms): 2 s on 4 vCPUs (Intel Xeon).", "phonopy, phonon dispersion from given force constants (8 atoms): 2 s on 4 vCPUs (Intel Xeon).", "Together these used 17 vCPU-hours and 1.7 min of an H100."]}}